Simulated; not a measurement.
{"formula": "Ca2GeS4", "space_group": "Ama2", "property": "refractive index and optical absorption", "method": {"name": "r²SCAN by independent particles, moved to HSE06's gap, without excitons, local fields, phonons or spin–orbit coupling", "program": "dft", "known_error": "In our tests on 54 crystals with direct gaps over 1.2 eV, it missed the refractive index measured below the gap by 3% on average, while Abbe numbers were about a quarter too high, and absorption near the edge was often only half the measured."}, "notes": ["The onsets share the error of HSE06's gap. In our tests on 150 semiconductors to which it gave 1 to 4 eV, HSE06 missed the measured gap by 0.3 eV on average, and was up to about 1 eV too narrow in ionic ones.", "Coordinates of k are in the reciprocal axes of the conventional cell.", "The remaining notes are on the crystal's structure and ground state.", "The gap in r²SCAN is typically 20 to 30% too narrow, by our tests."], "caution": "The crystal's structure or ground state is in some doubt; see the notes after the results.", "values": {"refractive_index_at_long_wavelengths": 2.24, "electronic_permittivity": 5.0, "refractive_index_at_589_nm": 2.33, "refractive_index_at_589_nm_by_polarisation": {"along a": 2.31, "along b": 2.3, "along c": 2.36}, "birefringence_at_long_wavelengths": 0.055, "birefringence_at_589_nm": 0.061, "abbe_number": 19, "onset_of_direct_absorption_at_1_per_μm_eV": 4.25, "onset_above_band_gap_eV": 0.64, "onset_of_direct_absorption_at_10_per_μm_eV": 4.45, "direct_absorption_at_589_nm_per_μm": 0, "efficiency_of_an_ideal_solar_cell_0.5_μm_thick_by_direct_absorption_percent": 0.0}, "structure": {"cell": {"a": 9.551, "b": 9.92, "c": 6.875}, "sites": [["Ca", "4a", 0, 0, 0], ["Ca", "4b", 0.25, 0.1893, 0.4501], ["Ge", "4b", 0.25, 0.2717, 0.9642], ["S", "4b", 0.25, 0.0736, 0.809], ["S", "4b", 0.25, 0.4321, 0.7389], ["S", "8c", 0.0621, 0.2716, 0.152]], "relaxed_in": "r²SCAN", "starting_structure": "a calculated one from the Open Quantum Materials Database"}, "ground_state": {"method": "r²SCAN", "program": "dft", "energy_above_hull_meV_per_atom": 40, "magnetic_order": "none"}, "notes_on_the_results": {"notes": ["Every transition is moved up by 0.72 eV, which makes the least direct gap 3.62 eV, as in HSE06. That is also its band gap.", "The transition across r²SCAN's least direct gap, at the zone-boundary point k = (0, 1, 0), is forbidden or nearly so: its Kane energy 2|p|²/m is under 0.01 eV. The first transition at that point whose mean Kane energy is 1 eV or more lies 1.81 eV higher.", "Direct absorption that is under 1 per μm, but can still matter in a thick piece, begins at the least direct gap of 3.62 eV.", "The polarisations' onsets lie close together: their spread, from where one reaches 1 per μm to where all do, is 0.04 eV.", "Up to 11 eV, the mean ε₂, smoothed by 0.1 eV, has peaks of 5.7 at 4.8 eV and 10 at 7.1 eV.", "The remaining notes are on the crystal's structure and ground state.", "The crystal lies 40 meV per atom above another structure of this formula, one from the Materials Project in space group Pnma."]}, "run_times": {"this_property": ["HSE06 single point (14 atoms, 32 k-points): 20 s on 16 vCPUs (AMD EPYC).", "r²SCAN single point with independent-particle optics (14 atoms, 48 k-points, 24-point k-mesh for the optics, 139 bands, k·p interpolation between the k-points): 76 s on 4 vCPUs (AMD EPYC).", "r²SCAN single point with independent-particle optics (14 atoms, 48 k-points, 1 k-point for the optics, 48 empty bands): 36 s on 4 vCPUs (Intel Xeon).", "Together these used 13 vCPU-minutes."]}}